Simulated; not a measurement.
{"formula": "TiPt5Ga", "space_group": "P4/mmm", "property": "optical response and colour of a metal", "method": {"name": "r²SCAN", "program": "dft", "known_error": "In our tests on 21 metals, its reflectance near 633 nm missed the measured one by 4 percentage points in the median, but by 19 to 28 in copper, TiN and AuAl₂, and in an earlier test by 38 in VN."}, "notes": ["The spectrum is that of independent particles, without local fields or spin–orbit coupling. The free electrons' damping isn't calculated, but taken as 0.1 eV. The transitions between bands are smeared by 0.1 eV, and their lifetimes, which would smooth peaks and dips, are left out.", "A reflectance is a flat surface's at normal incidence, and the colour is that of its mirror reflection in daylight. They and ε are means over polarisations. The film is free-standing and has that mean ε, and the sunlight is AM1.5G. The sphere is far smaller than the wavelength, and a value for a range is a mean over photon energy.", "The lowest plasmon is taken as the first energy at which ε₁ rises through zero with an ε₂ under 2, or under 5 if that zero is sharp. The strongest peak of energy loss can lie far higher. Over 8 eV ε₁ often grazes zero, so the plasmon can be many eV wide, and another zero could have counted. Its energy hasn't been tested against measurement."], "values": {"unscreened_plasma_energy_of_free_electrons_eV": 4.09, "least_unscreened_plasma_energy_over_polarisations_eV": 3.07, "polarisation_of_plasmon_and_onset": "across c", "lowest_plasmon_eV": 22.89, "interband_onset_eV": null, "reflectance_percent": {"450 nm": 68, "550 nm": 64, "633 nm": 59, "650 nm": 60}, "permittivity_at_633_nm": {"ε1": 16, "ε2": 39}, "interband_ε2": {"0.5 eV": 7.4, "0.75 eV": 8.6, "1 eV": 17, "1.25 eV": 28, "1.5 eV": 31, "2 eV": 39, "3 eV": 25, "5 eV": 6.6}, "colour_CIELAB": {"L*": 84, "a*": -2, "b*": -4, "C*": 4}, "sunlight_absorbed_by_an_opaque_piece_percent": 40, "daylight_through_a_10_nm_film_percent": 8, "width_of_hyperbolic_range_eV": 0.03, "absorption_of_a_small_sphere_in_water_um2_per_um3": {"400 to 700 nm": 6.8, "700 to 1350 nm": 2.2}, "mean_interband_ε2_from_800_to_2500_nm": 18}, "structure": {"cell": {"a": 3.937, "c": 7.083}, "sites": [["Ti", "1a", 0, 0, 0], ["Pt", "1c", 0.5, 0.5, 0], ["Pt", "4i", 0, 0.5, 0.2721], ["Ga", "1d", 0.5, 0.5, 0.5]], "relaxed_in": "r²SCAN", "starting_structure": "a calculated one from the Alexandria database"}, "ground_state": {"method": "r²SCAN", "program": "dft", "energy_above_hull_meV_per_atom": 0, "magnetic_order": "none"}, "notes_on_the_results": {"notes": ["The free electrons' plasma energy is 4.09 eV (4.5 across c and 3.1 along c). The plasmon is given for light polarised across c, where the crystal conducts best. That polarisation's ε₁ first rises through zero at 0.71 eV, but with an ε₂ of 12 that is too damped to count as a plasmon. The lowest zero that is sharp, or has little loss, is the plasmon at 22.89 eV.", "Up to 8 eV, the mean ε₂ of the transitions between bands has a local peak of 47 at 2.2 eV. For light polarised across c, the ε₂ of the transitions between bands is already over 1 at 0.3 eV, the lowest energy that is looked at, so no onset is given. A clear window, in which it stays under 1 just above the plasmon, is looked for only where the plasmon lies under 5 eV.", "At 633 nm, by axis, ε is 13 + 29i across c and 24 + 61i along c. Depending on the polarisation, it reflects 55% across c and 66% along c, a contrast of 11 points.", "Between 0.5 and 5 eV, a small sphere of it in water absorbs with its most prominent peak at 0.69 eV, where its cross-section for each volume is 4.3 μm² per μm³ and ε is −2.5 + 12i for the polarisation that absorbs most. By 5 eV that cross-section has risen further, to 81. The sphere's plasmon needs ε₁ near −3.5 and a small ε₂.", "From 2.15 eV to 2.55 eV, ε₁ is negative for one polarisation and positive for another, and that is the widest of several such stretches. But to count as hyperbolic it has to be larger in size than ε₂ in both, and no such range is 0.05 eV wide. Within that stretch it comes nearest at 2.37 eV, where ε is 15 + 40i across c and −15 + 42i along c."]}, "run_times": {"this_property": ["r²SCAN single point with independent-particle optics (7 atoms, 512 k-points, 123 bands, k·p interpolation between the k-points): 85 s on 4 vCPUs (AMD EPYC)."]}}